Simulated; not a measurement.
{"formula": "Bi2MgO4", "space_group": "C2/m", "property": "point defect", "of": {"defect": "Sm on Bi's site"}, "method": {"name": "HSE06 supercell at one k-point, with the atoms held where r²SCAN left them after a search in PBEsol, and corrected for its size, with the 4f electrons of Sm held in the core, as many as Sm³⁺ has", "program": "VASP 6.6.1, with our DFT code for the band gap and the permittivities, and pydefect 0.10.1 for the correction", "known_error": "This sort of defect wasn't checked systematically, but donors' levels deeper than 0.1 eV were 0.3 eV from measured ones on average, and anion vacancies' 0.5 eV; any level at which the 4f shell of Sm gains or loses an electron is missing, and so is any charge that needs one; it binds localised holes less deeply than our study in r²SCAN, by up to 2 eV in the widest gaps."}, "notes": ["Charges from +2 to −2 were calculated, in a supercell of 56 atoms whose images lie 9.5 Å apart. There, at one mean-value k-point, away from Γ, VASP relaxed 14 defect structures with PBEsol, and then, with r²SCAN, the best at each charge that the defect held. A relaxation stops, often at its first step in the second functional, once it is predicted to gain under 4 meV more in the first or 8 meV in the second, and that gain is counted. One that runs out of steps may have up to 50 meV left. The size correction (after Kumagai and Oba) uses a static permittivity of 8 to 42 by axis.", "An electron that might trap itself beside it wasn't sought. This Sm has no valence electron left to give once the defect's charge is 0, so at +2 the further holes are on the host's atoms. Only the nearest neighbours are listed, so longer bonds may be left out."], "caution": "Some of these results are doubtful; see the notes after them.", "structure": {"cell": {"a": 10.306, "b": 3.365, "c": 6.701, "beta": 115.17}, "sites": [["Bi", "4i", 0.2051, 0, 0.2265], ["Mg", "2c", 0, 0, 0.5], ["O", "4i", 0.1679, 0, 0.8056], ["O", "4i", 0.3779, 0, 0.5502]], "relaxed_in": "r²SCAN", "starting_structure": "a calculated one from the Materials Project"}, "values": {"host_band_gap_eV": 3.23, "stable_charges": [2, 1, 0], "transition_levels": [{"charges": "+2/+1", "above_valence_band_eV": 0.3, "below_conduction_band_eV": 2.93}, {"charges": "+1/0", "above_valence_band_eV": 0.32, "below_conduction_band_eV": 2.91}]}, "ground_state": {"method": "r²SCAN", "program": "our DFT code", "energy_above_hull_meV_per_atom": 49, "magnetic_order": "none"}, "notes_on_the_results": {"notes": ["VASP then ran HSE06 on three of the defect's structures and on the perfect cell, with the atoms held. Those are the states that were stable in r²SCAN or might become so, and the hybrid hasn't tested any other charge. The valence-band top is the perfect cell's highest level, moved by r²SCAN's step from its k-point to the true top, and the gap of 3.2 eV is HSE06's by our DFT code. These values leave out spin–orbit coupling, which narrows the ground state's gap by 0.08 eV.", "As the Fermi level rises through the gap, the defect's charge goes from +2 to +1, then 0. (+2/+1) lies 0.30 eV above the valence-band top and 2.93 eV below the conduction-band bottom. (+1/0) lies 0.32 eV above the valence-band top and 2.91 eV below the conduction-band bottom. No negative state was found to be stable in the gap.", "Counting from the valence-band top, the study from r²SCAN's energies, in the same gap, has (+1/0) at 0.56 eV. That study's energy at a charge of +1 isn't plain r²SCAN's, whose self-interaction tends to spread a carrier. The trapped hole's energy is taken from its orbital, as calculated in the same structure without that carrier.", "At a charge of 0, it has 6 O at 2.27 to 2.53 Å, where Bi had 6 O at 2.14 to 2.68 Å. At a charge of +1, with one unpaired electron and 65% of the atoms' spin on two O and one Bi, it has 6 O at 2.23 to 2.50 Å, where Bi had 5 O at 2.14 to 2.63 Å. At a charge of +2, it has 6 O at 2.25 to 2.61 Å, where Bi had 4 O at 2.14 to 2.63 Å, and lies 0.5 Å off the site, and two O have formed a bond of 1.52 Å.", "At a charge of 0, HSE06 leaves a force of 0.7 eV/Å, net of any in the perfect cell, on an atom, so that state might gain up to some tenths of an eV by relaxing. With self-interaction taken out, the study in r²SCAN traps a hole 0.56 eV from the valence-band top, at a charge of +1. Methods can differ by half an eV or more on such a carrier, even on one structure.", "The 4f electrons of Sm are held in the core, so any band edge, level or trapping that they would bring is left out. That near the valence-band top, and at so high a charge, (+2/+1) may not lie in the gap at all, given the error of the correction for the cell's size.", "The charge +1 is stable by only 0.01 eV, which is within this method's error, so it may not be stable at all. In the study in r²SCAN, the last hole at a charge of +2 is bound hardly more deeply, if at all, than one that traps itself in the perfect crystal, which gains 0.36 eV with its self-interaction avoided. So it may belong or pass to the host, and that charge may not be stable. In such a compound of Bi, HSE06's gap may be too wide as well as too narrow, and the levels' depths err with it.", "The remaining notes are on the crystal's structure and ground state.", "The crystal's relaxation began in space group C2/m with 14 atoms in the primitive cell, and ended within 0.03 Å of a smaller cell in that group.", "Another structure of this formula, one built by analogy with a form of MgSb₂O₄, in space group P4_2/mbc, lies 39 meV per atom below the crystal.", "Without spin–orbit coupling, a wide gap in r²SCAN of an oxide of Bi is typically within about 10% of the measured edge of absorption."]}, "run_times": {"this_property": ["Our DFT code, r²SCAN single point, 2 runs (7 atoms): 7 s (108 k-points) and 19 s (450 k-points) on 4 vCPUs.", "Our DFT code, HSE06 single point with band energies (7 atoms, 108 k-points, bands at 3 k-points): 45 s on 16 vCPUs (Intel Xeon).", "Our DFT code, r²SCAN single point with band energies (7 atoms, 225 k-points, bands at 4 k-points): 9 s on 4 vCPUs (Intel Xeon Platinum 8488C).", "Our DFT code, r²SCAN DFPT Γ-point phonons, permittivity and Born charges with their ground state (7 atoms, 108 k-points, further k-points of its own for the field's response): 13 s on 16 vCPUs (AMD EPYC).", "pydefect, finite-size charge corrections, 21 runs: 2 to 7 s each on 4 vCPUs, summing to 73 s.", "Its runs, timed or not, include those on the perfect crystal, and the semilocal search for the defect's structures."]}}